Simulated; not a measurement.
{"formula": "Ba2AlCr2F11", "space_group": "P3_2", "property": "electric field gradients and quadrupole couplings", "method": {"name": "r²SCAN+U (U = 1 eV on Cr)", "program": "dft", "known_error": "In our tests on 74 crystals, none a known magnet or with a U, 83 quadrupole couplings lay typically 10% from the measured ones, but small ones can be far off, and in four salts with nearly degenerate d orbitals Fe's Mössbauer splittings were mostly 1.6 to 3 times too large."}, "notes": ["The gradients are for atoms at rest. Vzz is the tensor's principal value of largest size. A coupling is the size of eQVzz/h, for the isotope's tabulated quadrupole moment Q (Stone, IAEA, INDC(NDS)-0833, 2021). A site's number counts its element's sites in the structure's order.", "The gradients are those of the magnetic state, whose order, uneven filling of the orbitals or slight distortion can give a site a gradient or an asymmetry that the structure's symmetry forbids. Where it makes a site's atoms differ, the largest is given. An NQR line leaves out the hyperfine field of that order, which would split it.", "The remaining notes are on the crystal's structure and ground state.", "In our tests on five chlorides and bromides, the gap in r²SCAN with a U was up to 1.5 eV too narrow. We have tested no fluoride, whose gap may be several eV too narrow.", "r²SCAN+U can choose the wrong magnetic order, or give one to a crystal that really has none."], "caution": "Some of these results are doubtful; see the notes after them.", "values": {"sites": {"Ba1": {"Vzz_1e21_V_per_m2": -6.21, "asymmetry": 0.62, "isotope": "137Ba", "quadrupole_coupling_size_MHz": 35.5, "highest_NQR_line_MHz": 18.9}, "Ba2": {"Vzz_1e21_V_per_m2": 5.98, "asymmetry": 0.74, "isotope": "137Ba", "quadrupole_coupling_size_MHz": 34.1, "highest_NQR_line_MHz": 18.6}, "Al": {"Vzz_1e21_V_per_m2": -0.41, "asymmetry": 0.83, "Vzz_axis": "at 63° to its shortest bond (to F)", "isotope": "27Al", "quadrupole_coupling_size_MHz": 1.44, "highest_NQR_line_MHz": 0.392}, "Cr1": {"Vzz_1e21_V_per_m2": -2.8, "asymmetry": 0.18, "isotope": "53Cr", "quadrupole_coupling_size_MHz": 10.2, "highest_NQR_line_MHz": 5.11}, "Cr2": {"Vzz_1e21_V_per_m2": -3.18, "asymmetry": 0.2, "isotope": "53Cr", "quadrupole_coupling_size_MHz": 11.5, "highest_NQR_line_MHz": 5.8}, "F1": {"Vzz_1e21_V_per_m2": -6.28, "asymmetry": 0.72}, "F2": {"Vzz_1e21_V_per_m2": 4.5, "asymmetry": 0.16}, "F3": {"Vzz_1e21_V_per_m2": 4.98, "asymmetry": 0.24}, "F4": {"Vzz_1e21_V_per_m2": 5.48, "asymmetry": 0.12}, "F5": {"Vzz_1e21_V_per_m2": 5.09, "asymmetry": 0.17}, "F6": {"Vzz_1e21_V_per_m2": 4.65, "asymmetry": 1.0}, "F7": {"Vzz_1e21_V_per_m2": 5.0, "asymmetry": 0.17}, "F8": {"Vzz_1e21_V_per_m2": 6.17, "asymmetry": 0.24}, "F9": {"Vzz_1e21_V_per_m2": 6.09, "asymmetry": 0.19}, "F10": {"Vzz_1e21_V_per_m2": 5.68, "asymmetry": 0.16}, "F11": {"Vzz_1e21_V_per_m2": 5.96, "asymmetry": 0.9}}}, "structure": {"cell": {"a": 7.38, "c": 14.278}, "sites": [["Ba", "3a", 0.0111, 0.1457, 0], ["Ba", "3a", 0.1573, 0.5071, 0.5338], ["Al", "3a", 0.4948, 0.1759, 0.1281], ["Cr", "3a", 0.0282, 0.6908, 0.1073], ["Cr", "3a", 0.4298, 0.1146, 0.6058], ["F", "3a", 0.0189, 0.6113, 0.2415], ["F", "3a", 0.0761, 0.4299, 0.8513], ["F", "3a", 0.1419, 0.0453, 0.8159], ["F", "3a", 0.1605, 0.3673, 0.3128], ["F", "3a", 0.1715, 0.5376, 0.0713], ["F", "3a", 0.2551, 0.2419, 0.6397], ["F", "3a", 0.2853, 0.2288, 0.1572], ["F", "3a", 0.3658, 0.0643, 0.0203], ["F", "3a", 0.4259, 0.2861, 0.4419], ["F", "3a", 0.556, 0.1952, 0.754], ["F", "3a", 0.6019, 0.2788, 0.245]], "relaxed_in": "r²SCAN+U (U = 1 eV on Cr)", "starting_structure": "a calculated one from the Materials Project"}, "ground_state": {"method": "r²SCAN+U", "program": "dft", "energy_above_hull_meV_per_atom": 31, "magnetic_order": "ferrimagnetic"}, "notes_on_the_results": {"notes": ["By Löwdin's projections, Al's p orbital along the axis of Vzz holds 0.39 electrons, and the two across it 0.38 each on average. These counts move charge from anions to cations, so they compare only between sites with like neighbours, and to about 0.03 electron. In our tests an imbalance of under 0.2 electron followed the gradient poorly.", "Where the asymmetry is near 1, Vzz's sign and axis say little.", "The remaining notes are on the crystal's structure and ground state.", "The lowest calculated mixture of competing phases rests on the fitted energy of Cr, with which that metal's compounds are usually off by 0.1 eV for each of its atoms, and seldom by over 0.3. Alloys and other metal-rich compounds of Cr are left out in r²SCAN+U, and one of them might lower the mixture.", "Its opposed Cr moments are equal, as in an antiferromagnet, and it counts as ferrimagnetic only because no symmetry relates their sites.", "The electrons with a U may settle in several states, and this is the lowest that a search found in this cell."]}, "run_times": {"this_property": ["r²SCAN+U single point with electric field gradients (48 atoms, 72 k-points, spin-polarised): 1.8 min on 16 vCPUs (AMD EPYC).", "r²SCAN+U single point (48 atoms, 72 k-points, spin-polarised): 2.0 min on 16 vCPUs (AMD EPYC).", "Together these used 61 vCPU-minutes."]}}